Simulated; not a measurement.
{"formula": "Ba3ZnIn2", "space_group": "Cmmm", "property": "optical response and colour of a metal", "method": {"name": "r²SCAN", "program": "dft", "known_error": "In our tests on 21 metals, its reflectance near 633 nm missed the measured one by 4 percentage points in the median, but by 19 to 28 in copper, TiN and AuAl₂, and in an earlier test by 38 in VN."}, "notes": ["The spectrum is that of independent particles, without local fields or spin–orbit coupling. The free electrons' damping isn't calculated, but taken as 0.1 eV. The transitions between bands are smeared by 0.1 eV, and their lifetimes, which would smooth peaks and dips, are left out.", "A reflectance is a flat surface's at normal incidence, and the colour is that of its mirror reflection in daylight. They and ε are means over polarisations. The film is free-standing and has that mean ε, and the sunlight is AM1.5G. The sphere is far smaller than the wavelength, and a value for a range is a mean over photon energy.", "The lowest plasmon is taken as the first energy at which ε₁ rises through zero with an ε₂ under 2, or under 5 if that zero is sharp. The strongest peak of energy loss can lie far higher. Over 8 eV ε₁ often grazes zero, so the plasmon can be many eV wide, and another zero could have counted. Its energy hasn't been tested against measurement."], "values": {"unscreened_plasma_energy_of_free_electrons_eV": 3.86, "least_unscreened_plasma_energy_over_polarisations_eV": 3.53, "polarisation_of_plasmon_and_onset": "along c", "lowest_plasmon_eV": 8.65, "interband_onset_eV": null, "reflectance_percent": {"450 nm": 63, "550 nm": 64, "633 nm": 63, "650 nm": 62}, "permittivity_at_633_nm": {"ε1": -8.5, "ε2": 16}, "interband_ε2": {"0.5 eV": 64, "0.75 eV": 37, "1 eV": 23, "1.25 eV": 19, "1.5 eV": 19, "2 eV": 15, "3 eV": 4.2, "5 eV": 3.3}, "plasmonic_quality_−ε1/ε2_at_633_nm": 0.55, "colour_CIELAB": {"L*": 84, "a*": -2, "b*": 1, "C*": 2}, "sunlight_absorbed_by_an_opaque_piece_percent": 37, "daylight_through_a_10_nm_film_percent": 33, "width_of_hyperbolic_range_eV": 0.0, "absorption_of_a_small_sphere_in_water_um2_per_um3": {"400 to 700 nm": 33, "700 to 1350 nm": 6.8}, "mean_interband_ε2_from_800_to_2500_nm": 29}, "structure": {"cell": {"a": 5.942, "b": 17.859, "c": 4.193}, "sites": [["Ba", "2a", 0, 0, 0], ["Ba", "4i", 0, 0.3409, 0], ["Zn", "2c", 0.5, 0, 0.5], ["In", "4j", 0, 0.1752, 0.5]], "relaxed_in": "r²SCAN", "starting_structure": "a calculated one from the Alexandria database"}, "ground_state": {"method": "r²SCAN", "program": "dft", "energy_above_hull_meV_per_atom": 59, "magnetic_order": "none"}, "notes_on_the_results": {"notes": ["The free electrons' plasma energy is 3.86 eV (3.8 along a, 3.5 along b and 4.2 along c). The plasmon is given for light polarised along c, where the crystal conducts best. That polarisation's ε₁ first rises through zero at 3.97 eV, but with an ε₂ of 4.4 that is too damped to count as a plasmon. With such a loss a zero counts only if its width is under a fifth of its energy, and this one's width is 3.33 eV. The lowest zero that is sharp, or has little loss, is the plasmon at 8.65 eV.", "Up to 8 eV, the mean ε₂ of the transitions between bands has a local peak of 5.6 at 4.3 eV. For light polarised along c, the ε₂ of the transitions between bands is already over 1 at 0.3 eV, the lowest energy that is looked at, so no onset is given. A clear window, in which it stays under 1 just above the plasmon, is looked for only where the plasmon lies under 5 eV.", "At 633 nm, depending on the polarisation, it reflects 64% along a, 61% along b and 64% along c, a contrast of 3 points.", "Between 0.5 and 5 eV, a small sphere of it in water absorbs with its most prominent peak at 3.15 eV, where its cross-section for each volume is 89 μm² per μm³ and ε is −2.9 + 3.3i. By 5 eV that cross-section has risen further, to 128. The sphere's plasmon needs ε₁ near −3.5 and a small ε₂.", "From 3.97 eV to 4.21 eV, ε₁ is negative for one polarisation and positive for another, and that is the widest of several such stretches. But to count as hyperbolic it has to be larger in size than ε₂ in both, and no such range is 0.05 eV wide. Within that stretch it comes nearest at 4.12 eV, where ε is 0.35 + 4.4i along a, −1.5 + 5.9i along b and 0.19 + 5.4i along c."]}, "run_times": {"this_property": ["r²SCAN single point with independent-particle optics (6 atoms, 288 k-points, 144-point k-mesh for the optics, 110 bands, k·p interpolation between the k-points): 90 s on 4 vCPUs (AMD EPYC)."]}}